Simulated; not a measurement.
{"formula": "Li4Ho3YS8", "space_group": "R-3m", "property": "Bader charges", "method": {"name": "r²SCAN, with Bader's analysis of the density", "program": "our DFT code", "known_error": "In our tests on ten compounds of lanthanides with 4f in the core, our DFT code's charge on the lanthanide was 0.03 to 0.08 e higher than VASP's, and no other element's differed by more."}, "notes": ["A Bader charge is not an oxidation state: in a salt it's usually smaller, and in an alloy it also counts how the atoms share the space.", "Our own script averages the atoms' charges, and gives any maximum of the density on a bond between two like atoms of a non-metal or metalloid to those atoms.", "The remaining notes are on the crystal's structure and ground state.", "Ho is calculated as trivalent, with its 4f electrons held in the core, so their moment and levels are left out. Its PAW file is pslibrary's, regenerated with an added f projector that was set by agreement with VASP.", "The gap in r²SCAN is usually too narrow, but the 4f levels that are left out, above all Pr's and Tb's, can really lie inside a wide gap, and make the real one narrower still."], "values": {"mean_charges_e": {"Li": 0.91, "Ho": 1.95, "Y": 2.02, "S": -1.44}, "mean_basin_volumes_Å3": {"Li": 3.9, "Ho": 14.8, "Y": 14.0, "S": 31.1}}, "structure": {"cell": {"a": 7.779, "c": 18.497}, "sites": [["Li", "3a", 0, 0, 0], ["Li", "9e", 0.5, 0, 0], ["Ho", "9d", 0.5, 0, 0.5], ["Y", "3b", 0, 0, 0.5], ["S", "6c", 0, 0, 0.2494], ["S", "18h", 0.166, 0.834, 0.0837]], "relaxed_in": "r²SCAN", "starting_structure": "a calculated one from the Alexandria database"}, "ground_state": {"method": "r²SCAN", "program": "our DFT code", "energy_above_hull_meV_per_atom": 0, "magnetic_order_without_4f_moments": "none"}, "run_times": {"this_property": ["Our DFT code, r²SCAN single point with Bader charges (16 atoms, 5×5×5 k-mesh): 32 s on 4 vCPUs (Intel Xeon)."]}}